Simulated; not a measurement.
{"formula": "Sr3Cu8Zn3", "space_group": "Immm", "property": "electric field gradients and quadrupole couplings", "method": {"name": "r²SCAN", "program": "dft", "known_error": "In our tests on 74 crystals, 83 quadrupole couplings of various elements lay typically 10% from the measured ones, and within 25% four times in five, though small ones can be far off."}, "notes": ["The gradients are for atoms at rest. Vzz is the tensor's principal value of largest size. A coupling is the size of eQVzz/h, for the isotope's tabulated quadrupole moment Q (Stone, IAEA, INDC(NDS)-0833, 2021). A site's number counts its element's sites in the structure's order."], "caution": "Some of these results are doubtful; see the notes after them.", "values": {"sites": {"Sr1": {"Vzz_1e21_V_per_m2": -9.06, "asymmetry": 0.37, "isotope": "87Sr", "quadrupole_coupling_size_MHz": 66.8, "highest_NQR_line_MHz": 11.0}, "Sr2": {"Vzz_1e21_V_per_m2": 6.49, "asymmetry": 0.63, "isotope": "87Sr", "quadrupole_coupling_size_MHz": 47.9, "highest_NQR_line_MHz": 7.72}, "Cu1": {"Vzz_1e21_V_per_m2": 4.54, "asymmetry": 0.14, "Vzz_axis": "at 75° to its shortest bond (to Cu)", "isotope": "63Cu", "quadrupole_coupling_size_MHz": 24.2, "highest_NQR_line_MHz": 12.1}, "Cu2": {"Vzz_1e21_V_per_m2": 6.27, "asymmetry": 0.06, "Vzz_axis": "along b", "isotope": "63Cu", "quadrupole_coupling_size_MHz": 33.4, "highest_NQR_line_MHz": 16.7}, "Zn1": {"Vzz_1e21_V_per_m2": -6.03, "asymmetry": 0.86, "isotope": "67Zn", "quadrupole_coupling_size_MHz": 17.8, "highest_NQR_line_MHz": 4.81}, "Zn2": {"Vzz_1e21_V_per_m2": 7.24, "asymmetry": 0.19, "isotope": "67Zn", "quadrupole_coupling_size_MHz": 21.3, "highest_NQR_line_MHz": 6.36}}}, "structure": {"cell": {"a": 4.179, "b": 10.07, "c": 12.447}, "sites": [["Sr", "2a", 0, 0, 0], ["Sr", "4i", 0, 0, 0.2964], ["Cu", "8l", 0, 0.2853, 0.1059], ["Cu", "8l", 0, 0.291, 0.3042], ["Zn", "2d", 0.5, 0, 0.5], ["Zn", "4h", 0, 0.2292, 0.5]], "relaxed_in": "r²SCAN", "starting_structure": "a calculated one from the Alexandria database"}, "ground_state": {"method": "r²SCAN", "program": "dft", "energy_above_hull_meV_per_atom": 52, "magnetic_order": "none"}, "notes_on_the_results": {"notes": ["By Löwdin's projections, Cu1's d orbitals hold 9.79 electrons, and dxy + dx²−y² − (dxz + dyz)/2 − dz² is −0.01, with z along the axis of Vzz; Cu2's d orbitals hold 9.79 electrons, and dxy + dx²−y² − (dxz + dyz)/2 − dz² is −0.02, with z along the axis of Vzz. These counts move charge from anions to cations, so they compare only between sites with like neighbours, and to about 0.03 electron. A positive imbalance makes Vzz more positive, but uneven p orbitals, which aren't counted, often outweigh it.", "At Sr1, Sr2, Zn1 and Zn2, a coarser mesh of k-points may change the gradient by up to a quarter, or by 0.04 × 10²¹ V/m² where it is small.", "Where the asymmetry is near 1, Vzz's sign and axis say little."]}, "run_times": {"this_property": ["r²SCAN single point with electric field gradients, 2 runs (14 atoms): 18 s (675 k-points) and 34 s (324 k-points) on 16 vCPUs.", "r²SCAN single point (14 atoms, 375 k-points): 18 s on 16 vCPUs (AMD EPYC).", "Together these used 19 vCPU-minutes."]}}